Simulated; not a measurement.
{"material": "A free film of wurtzite (P6₃mc) AlN with (0001) faces, 6 layers of cations thick, at its crystal's own lattice, bare", "series": ["A free film of a compound in the phase wurtzite (P6₃mc) with (0001) faces, 6 layers of cations thick, at its crystal's own lattice, bare. What changes is the compound.", "A free film of wurtzite (P6₃mc) AlN with (0001) faces, at its crystal's own lattice, bare. What changes is the thickness.", "A free film of AlN, about 1.5 nm thick, at its crystal's own lattice, bare. What changes is the phase and its face."], "method": "Plane-wave PAW DFT in VASP 6.6.1, with static nuclei and a 600 eV cutoff, on a neutral periodic film of Al6N6 with 14 Å of vacuum and a dipole correction. It was cut from the crystal's r²SCAN+rVV10 structure (indexed on a cell of 3.102, 3.102 and 4.970 Å at 90.0°, 90.0° and 120.0°), with a face of 3.102 × 3.102 Å at 60.0°. Energies are on a 5×5 k-mesh. There is no vibrational energy, substrate or electrode. The learned potential PET-MAD, with an electrostatic term of ours, relaxed 164 arrangements of a face on 1 cut between the layers of cations, with the inside held, and then 27 whole films. With its steps, r²SCAN+rVV10 relaxed 2 structures, and this is the lowest that keeps the phase. The others ended -0.72 eV from it. One that only DFT keeps may have little or no barrier against leaving its phase. No larger cell was searched, and no other phase unless the film fell into it. Every atom was free, with no symmetry. The other functionals' values are single points on that structure and on its crystal's. By our own marks, a film keeps its phase if at most a twentieth of its middle layers' bonds break, as few are new, and as vectors they lie within 0.28 Å of the crystal's on average. A bond that moves by over 1.2 Å counts as broken.", "known_errors": ["r²SCAN+rVV10's bare surface energies, as means over Wulff shapes, against 17 measured on oxides, nearly all by calorimetry on powders: 28% off on average (our mark is 25%), and 7 are too large in size; the changes between them are 79% off (mark 50%), and 37 of 49 go the right way. This missed our marks. The measurements disagree too: monoclinic ZrO2 has 3.45 J/m² by its heat of solution (Radha et al., 2009), and 1.93 by that of adsorbing water (Drazin and Castro, 2015).", "r²SCAN+rVV10's shifts of the outer atoms, against 18 from diffraction on TiO2, Al2O3, MgO and ZnO: 64% off on average (our mark is 40%), and 12 are too large in size; 16 of 18 have the right sign. This missed our marks.", "The crystals' ionisation energies in HSE06, one-shot or self-consistent, against 9 from photoemission on oxides and GaN: 7% off on average (our mark is 10%), and 3 are too large in size; the changes between them are 71% off (mark 50%), and 24 of 27 go the right way. This missed our marks.", "A search with twice the effort, from another seed, found a lower form, by over 0.02 J/m², in 0 of 40 bare films that keep their phase. The largest gain was 0.00 J/m², or 0% of their mean surface energy.", "The records give the forms so found, but a film with no such start may have missed as much.", "In PBEsol, Quantum ESPRESSO's energies for each area differ from VASP's by 1.1% on average, in 82 of our bare films.", "On average over the 39 of our bare AlN films that had both, one-shot HSE06 differs from self-consistent HSE06 by 0.2% in the energy for each area, +0.12 eV (+1.9%) in the ionisation energy and +0.01 eV (+0.3%) in the gap."], "doubts": ["Some of these results are doubtful; see the notes after them."], "thickness_at_the_crystal's_density_nm": 1.49, "r²SCAN+rVV10_phase": "Of the 12 bonds that its middle has as cut, it has broken 0, and it has made 0 new. As vectors they lie 0.09 Å from the crystal's. The coordination there is 3.9. So it keeps its phase. It is only metastable, as another film that was found lies 0.72 eV a cell (120 meV per cation) lower in r²SCAN+rVV10, at the same lattice. Of the 12 bonds that that one's middle has as cut, it has broken 0, and it has made 3 new. As vectors they lie 0.51 Å from the crystal's. The coordination there is 3.5. So it has left its phase, as it was cut. Of the compound's crystals that we calculated, each turned and strained to fit, the nearest to its middle is layered hexagonal (P6₃/mmc), with the atoms a root-mean-square 0.01 Å off, and the next is wurtzite (P6₃mc), at 0.29 Å.", "energies": {"about": "The film's energy over that of its crystal, for the area of its two faces, so it's their mean.", "excess_energy_J_per_m2": {"r²SCAN+rVV10": 4.002, "r²SCAN": 3.831, "PBEsol": 3.612, "LDA": 3.711, "spread_as_percent_of_the_main_value": 10}, "the_compound's_usual_phase": "wurtzite (P6₃mc)", "the_film's_energy_over_that_phase's_crystal_meV_per_cation": {"r²SCAN+rVV10": 693.8, "r²SCAN": 664.1, "PBEsol": 626.0, "LDA": 643.2}}, "r²SCAN+rVV10_stress": {"about": "The film's stress beyond its crystal's, as the mean of its two faces. It's positive where a face would shrink, and x is along the cell's first axis.", "excess_stress_N_per_m": {"xx": -3.91, "yy": -3.92, "xy": 0.0}}, "r²SCAN+rVV10_polarisation": {"the_crystal's_bound_charge_by_formal_charges": "0.71 e on each face of the cell (136 μC/cm²), positive on the top", "cations'_mean_shift_against_the_anions_along_x_y_and_the_normal_A": {"in_the_crystal": [0.0, 0.0, 0.588], "in_the_film's_middle": [0.0, 0.0, 0.487]}, "about_that_shift": "The film's is the crystal's, plus the mean change in each middle cation's offset from the centre of the 5 anions that are its nearest in the unstrained crystal.", "that_shift_in_the_middle_along_the_crystal's_as_percent_of_it": 83}, "levels_eV": {"the_top's_vacuum_over_the_bottom's": {"r²SCAN+rVV10": -1.85, "r²SCAN": -1.91, "PBEsol": -1.85, "LDA": -2.04}, "a_triplet's_energy_over_this_state_in_r²SCAN+rVV10": "about 2.0. "}, "r²SCAN+rVV10_structure": {"about": "Coordinations are Hoppe's effective ones, with their weighted bond lengths. An anion's charge is Bader's, with its hydrogens'. A face's anions are those down to 1.2 Å under its outer layer of cations.", "space_group_within_0.05_A": "P3m1", "its_cut_leaves_two_like_faces": false, "the_crystal": {"coordination": 4.0, "bond_A": 1.888, "bader_charge_e": 2.42, "anions": ["2 N on 4 cations at 1.89 Å, -2.42 e"]}, "layers_of_cations_from_the_top": {"coordination": [3.0, 3.9, 3.9, 3.9, 3.9, 3.8], "bond_A": [1.864, 1.877, 1.875, 1.875, 1.867, 1.841], "bader_charge_e": [2.1, 2.42, 2.42, 2.42, 2.42, 2.42]}, "spacings_between_them_A": [2.49, 2.445, 2.444, 2.45, 2.441], "their_changes_from_the_crystal's_percent": [0.2, -1.6, -1.6, -1.4, -1.8], "each_face's_anions_and_any_foreign_ones_inside": {"top": ["1 N on 4 cations at 1.89 Å, -2.55 e"], "bottom": ["1 N on 3 cations at 1.82 Å, -2.05 e"]}, "cell_A": [[3.102, 0.0, 0.0], [1.551, 2.686, 0.0], [0.0, 0.0, 26.6]], "fractional_positions": {"Al": "0.3317 0.3325 0.7363; 0.6648 0.6659 0.6427; 0.3314 0.3326 0.5508; 0.6648 0.6660 0.4589; 0.3315 0.3328 0.3668; 0.6649 0.6661 0.2750", "N": "0.6650 0.6658 0.7168; 0.3315 0.3326 0.6242; 0.6648 0.6659 0.5324; 0.3314 0.3327 0.4404; 0.6648 0.6661 0.3499; 0.3316 0.3327 0.2637"}}, "notes_on_the_results": {"doubts": ["The gap of the film is closed in r²SCAN+rVV10, so electrons may have moved between its faces or into empty states. Its k-mesh is then too coarse, so its energies and the vacuum's step are unsure, and no band edge is given.", "By formal charges, the crystal's polarisation and any moved ions leave over 11 μC/cm² on each face. So its energy and stress include those of the field and the changed polarisation throughout it, and aren't its faces' own.", "Any faces with which it leaves its phase are passed over, so its faces needn't be those that it has at other thicknesses.", "No barrier towards the lower film was calculated, so this one may only rest on a shoulder on the way there."]}, "run_times": ["a crystal's r²SCAN+rVV10 relaxation in VASP, with steps from PET-MAD, 4 runs (2 to 4 atoms): 84 to 162 s each on 8 vCPUs (AMD EPYC).", "a search of the faces with the learned potential PET-MAD, 2 runs (12 atoms): 251 to 740 s each on 16 vCPUs (Intel Xeon).", "a film's r²SCAN+rVV10 relaxation in VASP, with steps from PET-MAD, 2 runs (12 atoms): 295 to 1,958 s each on 8 vCPUs (AMD EPYC).", "a film's single points in VASP, in r²SCAN+rVV10, r²SCAN, PBEsol and the LDA, with Bader's charges by critic2 (12 atoms): 979 s on 8 vCPUs (AMD EPYC).", "a film's r²SCAN+rVV10 single point in VASP, as a triplet (12 atoms): 852 s on 8 vCPUs (AMD EPYC).", "a crystal's single points in VASP, in r²SCAN+rVV10, r²SCAN, PBEsol and the LDA, with Bader's charges by critic2, 2 runs (4 atoms): 78 to 229 s each on 8 vCPUs (AMD EPYC).", "a crystal's r²SCAN+rVV10 relaxation in VASP, with steps from PET-MAD (8 atoms): 309 s on 16 vCPUs (AMD EPYC).", "a crystal's one-shot HSE06 single point in VASP, after one in r²SCAN+rVV10, 2 runs (4 atoms): 40 to 73 s each on 8 vCPUs (AMD EPYC)."]}